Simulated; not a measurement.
{"series": "Core levels after adsorption of HfI4 on bare oxides", "what_changes": "the oxide", "about": "These values are gathered from the members' own records, and the series may have further members that aren't given here. A pair of members is compared in the methods that have both. The methods disagree on it if two put it in opposite orders, each by more than any stated margin, and it's otherwise too close to tell if one is within that margin. Signs are counted likewise. A percentage is null where the mean size is within the margin. Agreement between methods doesn't show that they're right.", "quantities": [{"quantity": "Hf 4f7/2 binding energy from the clean face's vacuum level, in eV", "methods_and_checks": ["Plane-wave PAW DFT in VASP 6.6.1, as the difference of total energies with and without a core hole, corrected on a surface for the hole's periodic images. Each functional takes the same structure, which r²SCAN+rVV10 in our DFT code relaxed, mostly from a learned potential's proposal. Each element's binding energies are tied to one measured line, so the functionals' agreement on their size shows little, and it's their changes between members that test them. The runs have a frozen core, and on our test molecules r²SCAN's 2p shifts of Al, Si, P and S were on average 6 to 7% larger than all-electron PySCF's, by up to 0.6 eV, and some metals' were off by as large a share or more. A small shift whose initial- and final-state parts nearly cancel can be off by a larger one. A member with unlike atoms of an element gives the sort that its note names. Unless the quantity names an element, that atom can be of another element from one member to the next, as the one that binds comes first. Outside metals each face has its own zero, its vacuum level, so a change of binding energy between faces includes that of their potentials, and spectra wouldn't show it as it stands. Members can differ in their site and coverage, and their own records have the known errors."], "members": [{"member": "bare α-Al₂O₃(0001)", "note": "4f7/2 of Hf in HfI4, bonded to 4 I, and to 3 O of the surface; its sort is unchecked against measurements", "r²SCAN": 22.47, "HSE06": 22.51, "PBEsol": 22.06}, {"member": "bare anatase TiO₂(101)", "note": "4f7/2 of Hf in HfI4, bonded to 4 I, and to 2 O of the surface; its sort is unchecked against measurements", "r²SCAN": 22.03, "HSE06": 22.05, "PBEsol": 21.68}, {"member": "bare monoclinic ZrO₂(-111)", "note": "4f7/2 of Hf in HfI4, bonded to 4 I, and to 2 O of the surface; its sort is unchecked against measurements", "r²SCAN": 21.66, "HSE06": 21.71, "PBEsol": 21.32}, {"member": "bare monoclinic HfO₂(-111)", "note": "4f7/2 of Hf in HfI4, bonded to 4 I, and to 2 O of the surface; its sort is unchecked against measurements", "r²SCAN": 21.87, "HSE06": 21.91, "PBEsol": 21.52}], "agreement": {"margin": 0.1, "all methods": {"on_each_member's_sign": {"agree": 4, "disagree": 0}, "on_each_pair's_order": {"agree": 6, "disagree": 0}}, "HSE06 against r²SCAN": {"on_each_member's_sign": {"agree": 4, "disagree": 0}, "on_each_pair's_order": {"agree": 6, "disagree": 0}, "mean_difference": 0.0375, "mean_absolute_difference_as_percent_of_the_mean_size": 0.2, "mean_absolute_difference_in_changes_between_members_as_percent_of_their_mean_size": 3.5}, "PBEsol against r²SCAN": {"on_each_member's_sign": {"agree": 4, "disagree": 0}, "on_each_pair's_order": {"agree": 6, "disagree": 0}, "mean_difference": -0.363, "mean_absolute_difference_as_percent_of_the_mean_size": 1.6, "mean_absolute_difference_in_changes_between_members_as_percent_of_their_mean_size": 8.1}}}, {"quantity": "shift from free HfI4's Hf bonded to 4 I, in eV", "methods_and_checks": ["Plane-wave PAW DFT in VASP 6.6.1, as the difference of total energies with and without a core hole, corrected on a surface for the hole's periodic images. Each functional takes the same structure, which r²SCAN+rVV10 in our DFT code relaxed, mostly from a learned potential's proposal. Each element's binding energies are tied to one measured line, so the functionals' agreement on their size shows little, and it's their changes between members that test them. The runs have a frozen core, and on our test molecules r²SCAN's 2p shifts of Al, Si, P and S were on average 6 to 7% larger than all-electron PySCF's, by up to 0.6 eV, and some metals' were off by as large a share or more. A small shift whose initial- and final-state parts nearly cancel can be off by a larger one. A member with unlike atoms of an element gives the sort that its note names. Unless the quantity names an element, that atom can be of another element from one member to the next, as the one that binds comes first. Outside metals each face has its own zero, its vacuum level, so a change of binding energy between faces includes that of their potentials, and spectra wouldn't show it as it stands. Members can differ in their site and coverage, and their own records have the known errors."], "members": [{"member": "bare α-Al₂O₃(0001)", "note": "4f7/2 of Hf in HfI4, bonded to 4 I, and to 3 O of the surface; counted from free HfI4's Hf bonded to 4 I; its sort is unchecked against measurements", "r²SCAN": -0.82, "HSE06": -0.83, "PBEsol": -0.89}, {"member": "bare anatase TiO₂(101)", "note": "4f7/2 of Hf in HfI4, bonded to 4 I, and to 2 O of the surface; counted from free HfI4's Hf bonded to 4 I; its sort is unchecked against measurements", "r²SCAN": -1.27, "HSE06": -1.28, "PBEsol": -1.27}, {"member": "bare monoclinic ZrO₂(-111)", "note": "4f7/2 of Hf in HfI4, bonded to 4 I, and to 2 O of the surface; counted from free HfI4's Hf bonded to 4 I; its sort is unchecked against measurements", "r²SCAN": -1.64, "HSE06": -1.63, "PBEsol": -1.64}, {"member": "bare monoclinic HfO₂(-111)", "note": "4f7/2 of Hf in HfI4, bonded to 4 I, and to 2 O of the surface; counted from free HfI4's Hf bonded to 4 I; its sort is unchecked against measurements", "r²SCAN": -1.42, "HSE06": -1.42, "PBEsol": -1.44}], "agreement": {"margin": 0.1, "all methods": {"on_each_member's_sign": {"agree": 4, "disagree": 0}, "on_each_pair's_order": {"agree": 6, "disagree": 0}}, "HSE06 against r²SCAN": {"on_each_member's_sign": {"agree": 4, "disagree": 0}, "on_each_pair's_order": {"agree": 6, "disagree": 0}, "mean_difference": -0.0025, "mean_absolute_difference_as_percent_of_the_mean_size": 0.6, "mean_absolute_difference_in_changes_between_members_as_percent_of_their_mean_size": 2.7}, "PBEsol against r²SCAN": {"on_each_member's_sign": {"agree": 4, "disagree": 0}, "on_each_pair's_order": {"agree": 6, "disagree": 0}, "mean_difference": -0.0225, "mean_absolute_difference_as_percent_of_the_mean_size": 1.7, "mean_absolute_difference_in_changes_between_members_as_percent_of_their_mean_size": 8.8}}}, {"quantity": "I 3d5/2 binding energy from the clean face's vacuum level, in eV", "methods_and_checks": ["Plane-wave PAW DFT in VASP 6.6.1, as the difference of total energies with and without a core hole, corrected on a surface for the hole's periodic images. Each functional takes the same structure, which r²SCAN+rVV10 in our DFT code relaxed, mostly from a learned potential's proposal. Each element's binding energies are tied to one measured line, so the functionals' agreement on their size shows little, and it's their changes between members that test them. The runs have a frozen core, and on our test molecules r²SCAN's 2p shifts of Al, Si, P and S were on average 6 to 7% larger than all-electron PySCF's, by up to 0.6 eV, and some metals' were off by as large a share or more. A small shift whose initial- and final-state parts nearly cancel can be off by a larger one. A member with unlike atoms of an element gives the sort that its note names. Unless the quantity names an element, that atom can be of another element from one member to the next, as the one that binds comes first. Outside metals each face has its own zero, its vacuum level, so a change of binding energy between faces includes that of their potentials, and spectra wouldn't show it as it stands. Members can differ in their site and coverage, and their own records have the known errors."], "members": [{"member": "bare α-Al₂O₃(0001)", "note": "3d5/2 of I in HfI4, bonded to Hf, and to Al of the surface; its sort is unchecked against measurements", "r²SCAN": 624.92, "HSE06": 624.95, "PBEsol": 624.95}, {"member": "bare anatase TiO₂(101)", "note": "3d5/2 of I in HfI4, bonded to Hf, and to Ti of the surface; its sort is unchecked against measurements", "r²SCAN": 624.39, "HSE06": 624.44, "PBEsol": 624.48}, {"member": "bare monoclinic ZrO₂(-111)", "note": "3d5/2 of I in HfI4, bonded to Hf, and to 2 Zr of the surface; its sort is unchecked against measurements", "r²SCAN": 624.45, "HSE06": 624.52, "PBEsol": 624.53}, {"member": "bare monoclinic HfO₂(-111)", "note": "3d5/2 of I in HfI4, bonded to Hf, and to 2 Hf of the surface; its sort is unchecked against measurements", "r²SCAN": 624.66, "HSE06": 624.7, "PBEsol": 624.71}], "agreement": {"margin": 0.1, "all methods": {"on_each_member's_sign": {"agree": 4, "disagree": 0}, "on_each_pair's_order": {"agree": 5, "disagree": 0, "too_close_to_tell": 1}}, "HSE06 against r²SCAN": {"on_each_member's_sign": {"agree": 4, "disagree": 0}, "on_each_pair's_order": {"agree": 5, "disagree": 0, "too_close_to_tell": 1}, "mean_difference": 0.0475, "mean_absolute_difference_as_percent_of_the_mean_size": 0.0, "mean_absolute_difference_in_changes_between_members_as_percent_of_their_mean_size": 7.2}, "PBEsol against r²SCAN": {"on_each_member's_sign": {"agree": 4, "disagree": 0}, "on_each_pair's_order": {"agree": 5, "disagree": 0, "too_close_to_tell": 1}, "mean_difference": 0.0625, "mean_absolute_difference_as_percent_of_the_mean_size": 0.0, "mean_absolute_difference_in_changes_between_members_as_percent_of_their_mean_size": 11.7}}}, {"quantity": "shift from free HfI4's I bonded to Hf, in eV", "methods_and_checks": ["Plane-wave PAW DFT in VASP 6.6.1, as the difference of total energies with and without a core hole, corrected on a surface for the hole's periodic images. Each functional takes the same structure, which r²SCAN+rVV10 in our DFT code relaxed, mostly from a learned potential's proposal. Each element's binding energies are tied to one measured line, so the functionals' agreement on their size shows little, and it's their changes between members that test them. The runs have a frozen core, and on our test molecules r²SCAN's 2p shifts of Al, Si, P and S were on average 6 to 7% larger than all-electron PySCF's, by up to 0.6 eV, and some metals' were off by as large a share or more. A small shift whose initial- and final-state parts nearly cancel can be off by a larger one. A member with unlike atoms of an element gives the sort that its note names. Unless the quantity names an element, that atom can be of another element from one member to the next, as the one that binds comes first. Outside metals each face has its own zero, its vacuum level, so a change of binding energy between faces includes that of their potentials, and spectra wouldn't show it as it stands. Members can differ in their site and coverage, and their own records have the known errors."], "members": [{"member": "bare α-Al₂O₃(0001)", "note": "3d5/2 of I in HfI4, bonded to Hf, and to Al of the surface; counted from free HfI4's I bonded to Hf; its sort is unchecked against measurements", "r²SCAN": -1.38, "HSE06": -1.4, "PBEsol": -1.37}, {"member": "bare anatase TiO₂(101)", "note": "3d5/2 of I in HfI4, bonded to Hf, and to Ti of the surface; counted from free HfI4's I bonded to Hf; its sort is unchecked against measurements", "r²SCAN": -1.9, "HSE06": -1.9, "PBEsol": -1.84}, {"member": "bare monoclinic ZrO₂(-111)", "note": "3d5/2 of I in HfI4, bonded to Hf, and to 2 Zr of the surface; counted from free HfI4's I bonded to Hf; its sort is unchecked against measurements", "r²SCAN": -1.84, "HSE06": -1.82, "PBEsol": -1.79}, {"member": "bare monoclinic HfO₂(-111)", "note": "3d5/2 of I in HfI4, bonded to Hf, and to 2 Hf of the surface; counted from free HfI4's I bonded to Hf; its sort is unchecked against measurements", "r²SCAN": -1.64, "HSE06": -1.64, "PBEsol": -1.61}], "agreement": {"margin": 0.1, "all methods": {"on_each_member's_sign": {"agree": 4, "disagree": 0}, "on_each_pair's_order": {"agree": 5, "disagree": 0, "too_close_to_tell": 1}}, "HSE06 against r²SCAN": {"on_each_member's_sign": {"agree": 4, "disagree": 0}, "on_each_pair's_order": {"agree": 5, "disagree": 0, "too_close_to_tell": 1}, "mean_difference": 0.0, "mean_absolute_difference_as_percent_of_the_mean_size": 0.6, "mean_absolute_difference_in_changes_between_members_as_percent_of_their_mean_size": 6.8}, "PBEsol against r²SCAN": {"on_each_member's_sign": {"agree": 4, "disagree": 0}, "on_each_pair's_order": {"agree": 5, "disagree": 0, "too_close_to_tell": 1}, "mean_difference": 0.0375, "mean_absolute_difference_as_percent_of_the_mean_size": 2.2, "mean_absolute_difference_in_changes_between_members_as_percent_of_their_mean_size": 9.7}}}, {"quantity": "shift from the substrate's own line, of a surface atom that the species has changed, in eV", "methods_and_checks": ["Plane-wave PAW DFT in VASP 6.6.1, as the difference of total energies with and without a core hole, corrected on a surface for the hole's periodic images. Each functional takes the same structure, which r²SCAN+rVV10 in our DFT code relaxed, mostly from a learned potential's proposal. Each element's binding energies are tied to one measured line, so the functionals' agreement on their size shows little, and it's their changes between members that test them. The runs have a frozen core, and on our test molecules r²SCAN's 2p shifts of Al, Si, P and S were on average 6 to 7% larger than all-electron PySCF's, by up to 0.6 eV, and some metals' were off by as large a share or more. A small shift whose initial- and final-state parts nearly cancel can be off by a larger one. A member with unlike atoms of an element gives the sort that its note names. Unless the quantity names an element, that atom can be of another element from one member to the next, as the one that binds comes first. Outside metals each face has its own zero, its vacuum level, so a change of binding energy between faces includes that of their potentials, and spectra wouldn't show it as it stands. Members can differ in their site and coverage, and their own records have the known errors."], "members": [{"member": "bare α-Al₂O₃(0001)", "note": "1s of surface O bonded to 3 Al, and to Hf of the species; its sort is unchecked against measurements", "r²SCAN": 1.0, "HSE06": 1.05, "PBEsol": 0.95}, {"member": "bare anatase TiO₂(101)", "note": "2p3/2 of surface Ti bonded to 5 O, and to I of the species; its own record has a doubt; its sort is unchecked against measurements. Its energy was slow to settle, probably as electrons drifted into a level that the hole pulls down, so every functional's value may include some or all of that transfer.", "HSE06": -0.51, "PBEsol": -0.35}, {"member": "bare monoclinic ZrO₂(-111)", "note": "3d5/2 of surface Zr bonded to 6 O, and to I of the species; its sort is unchecked against measurements", "r²SCAN": -0.21, "HSE06": -0.2, "PBEsol": -0.22}, {"member": "bare monoclinic HfO₂(-111)", "note": "4f7/2 of surface Hf bonded to 6 O, and to I of the species; its sort is unchecked against measurements", "r²SCAN": -0.16, "HSE06": -0.14, "PBEsol": -0.17}]}]}